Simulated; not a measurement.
{"formula": "KPbVO4", "space_group": "Pnma", "property": "refractive index and optical absorption", "method": {"name": "r²SCAN by independent particles, moved to HSE06's gap, without excitons, local fields, phonons or spin–orbit coupling", "program": "dft", "known_error": "In our tests on 54 crystals with direct gaps over 1.2 eV, it missed the refractive index measured below the gap by 3% on average, while Abbe numbers were about a quarter too high, and absorption near the edge was often only half the measured."}, "notes": ["If p, d or f levels of Pb form a band edge, spin–orbit coupling mixes them, which can brighten a weak or forbidden transition, though not one that parity forbids, and can shrink the spread between polarisations.", "The onsets share the error of HSE06's gap. In our tests on 35 oxides of early transition metals to which it gave over 4 eV, HSE06's gap was always wider than the measured one, mostly an edge of absorption, by 1.0 eV on average.", "Coordinates of k are in the reciprocal axes of the conventional cell.", "The remaining notes are on the crystal's structure and ground state.", "In a chromate or an alkali metal's vanadate, the gap in r²SCAN can be too wide, as four were by 15 to 23% in our tests.", "With spin–orbit coupling a gap in r²SCAN is usually too narrow, so it needn't be nearer the real one than the gap without."], "caution": "Some of these results are doubtful; see the notes after them.", "structure": {"cell": {"a": 7.733, "b": 5.769, "c": 10.105}, "sites": [["K", "4c", 0.1839, 0.25, 0.0951], ["Pb", "4c", 0.0114, 0.25, 0.7178], ["V", "4c", 0.2502, 0.25, 0.4222], ["O", "4c", 0.0386, 0.25, 0.3859], ["O", "4c", 0.2764, 0.25, 0.5936], ["O", "8d", 0.1538, 0.5066, 0.8581]], "relaxed_in": "r²SCAN", "starting_structure": "a calculated one from the Materials Project"}, "values": {"refractive_index_at_long_wavelengths": 2.04, "electronic_permittivity": 4.16, "refractive_index_at_589_nm": 2.1, "refractive_index_at_589_nm_by_polarisation": {"along a": 2.1, "along b": 2.11, "along c": 2.1}, "birefringence_at_long_wavelengths": 0.009, "birefringence_at_589_nm": 0.013, "abbe_number": 23, "onset_of_direct_absorption_at_1_per_μm_eV": 4.56, "onset_above_band_gap_eV": 0.02, "onset_of_direct_absorption_at_10_per_μm_eV": 4.73, "direct_absorption_at_589_nm_per_μm": 0, "efficiency_of_an_ideal_solar_cell_0.5_μm_thick_by_direct_absorption_percent": 0.0}, "ground_state": {"method": "r²SCAN", "program": "dft", "energy_above_hull_meV_per_atom": 0, "magnetic_order": "none"}, "notes_on_the_results": {"notes": ["Every transition is moved up by 0.94 eV, which makes the least direct gap 4.56 eV, as in HSE06. That is also its band gap, to within 0.02 eV.", "The transition across r²SCAN's least direct gap, at the zone-boundary point k = (0, 0.5, 0.5), is weak: its Kane energy 2|p|²/m is 0.92 eV, as a mean over polarisations (0.00 along a, 1.5 along b and 1.3 along c). Several states lie at each end, and the Kane energy is summed over those at one end. The first transition at that point whose mean Kane energy is 1 eV or more lies 0.87 eV higher.", "Some polarisation reaches 1 per μm at 4.56 eV, and at 4.69 eV all of them do, a spread of 0.14 eV. By axis, it is first reached at 4.69 eV along a, 4.56 eV along b and 4.56 eV along c.", "Up to 12 eV, the mean ε₂, smoothed by 0.1 eV, has peaks of 5.4 at 5.5 eV, 6.5 at 6.7 eV and 6.9 at 8.2 eV.", "Spin–orbit coupling, which is left out, narrows the least direct gap by 0.22 eV, and may move the onsets by as much."]}, "run_times": {"this_property": ["HSE06 single point with band energies (28 atoms, 18 k-points, bands at 6 k-points): 39 s on 16 vCPUs (AMD EPYC).", "r²SCAN single point with independent-particle optics, 2 runs (28 atoms, 54 k-points): 58 s (1 k-point for the optics, 72 empty bands) and 23 min (112 empty bands, k·p interpolation between the k-points) on 4 vCPUs (AMD EPYC).", "Together these used 1.7 vCPU-hours."]}}